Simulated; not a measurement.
{"title": "SiH₂Cl₂(g) → SiH₂Cl* + Cl*, at the two atoms of one dimer (bare Ge and bare Ge) on otherwise H-covered Si₀.₇₅Ge₀.₂₅(001)-2×1, strained to the lattice of Si (−1.0%)", "sort": "dissociative adsorption", "process": "epitaxy on Si₀.₇₅Ge₀.₂₅ from the vapour, or its doping, pretreatment or contamination", "equation": "SiH₂Cl₂(g) → SiH₂Cl* + Cl*", "surface": "H-covered Si₀.₇₅Ge₀.₂₅(001)-2×1, strained to the lattice of Si (−1.0%): rows of dimers, eight to a cell. Each dangling bond bears H, except at the reacting site. The site is the two atoms of one dimer (Ge and Ge), which are bare. What it costs to uncover a site isn't counted. In the equation, * marks a group on the surface.", "molecules": ["dichlorosilane"], "series": [{"series": "dissociative adsorption, as the crystal changes (reaction: SiH₂Cl₂(g) → SiH₂Cl* + Cl*; face: (001)-2×1; cover of the other sites: H; strain: that of growth on Si; at the two atoms of one dimer (bare Ge and bare Ge))", "what_changes": "the crystal", "here": "Si₀.₇₅Ge₀.₂₅"}, {"series": "dissociative adsorption, as the site's atoms change (reaction: SiH₂Cl₂(g) → SiH₂Cl* + Cl*; crystal: Si₀.₇₅Ge₀.₂₅; face: (001)-2×1; cover of the other sites: H; site: the two atoms of one dimer; strain: that of growth on Si)", "what_changes": "the site's atoms", "here": "at the two atoms of one dimer (bare Ge and bare Ge)"}, {"series": "dissociative adsorption, as the reaction changes (crystal: Si₀.₇₅Ge₀.₂₅; face: (001)-2×1; cover of the other sites: H; strain: that of growth on Si; at the two atoms of one dimer (bare Ge and bare Ge))", "what_changes": "the reaction", "here": "SiH₂Cl₂(g) → SiH₂Cl* + Cl*"}], "method": {"slab": "The slab has 7 atomic layers, and was built, before its strain, at the weighted mean of the r²SCAN+rVV10 lattice constants of Si and Ge. Its atoms are in one fixed random arrangement, apart from the site's, and other arrangements would give other values. Its lowest two layers are held, as is the underside's ending of H. The top's reconstruction and cover were chosen, and weren't tested against others. For this record DFT relaxed all but the 64 held atoms of the slab's 158 (Ge₂₉Si₈₃H₄₆), in a periodic cell of 15.37 by 15.37 Å at 90° (2.36 nm²) that is 27.5 Å high.", "dft": "Plane-wave PAW DFT in our DFT code, with a cutoff of 510 eV (around which the plane waves fade out), the single k-point (0.25, 0.25), Gaussian smearing of 0.02 eV and a dipole correction. Each gas is one molecule in a box, at the same cutoff. Structures were converged on r²SCAN+rVV10's own forces, to 0.03 eV/Å unless a doubt says otherwise, by our optimiser, in which a learned potential only chooses the next point. Each energy is then a single point with a search for lower electronic states, magnetic ones included. The values in HSE06-D3(BJ), rev-vdW-DF2 and RPBE are such single points on r²SCAN+rVV10's structures, and not those methods' own minima or saddles. RPBE has no dispersion term, so can put a state that dispersion binds, as it does a large adsorbed molecule, far too high.", "search": "Paths were searched with the potential PET-MAD (PET-MAD-S 1.6, learned from r²SCAN without spin), with D3(BJ) added. From 2 choices of reacting atoms it relaxed 112 poses with the bonds half made, tried to climb from 20 of them to saddles, and drove the bonds from 10 other starts, and found 8 paths, repeats included. 3 of the lowest paths were then tried in DFT. The record gives one that runs downhill from the gas if there is one, and otherwise the lowest, preferring those without side reactions. Each saddle has a negative curvature in DFT, and was followed down on both sides. A lower path, or another reaction altogether, may exist. Any barrier between the gas and the path's start wasn't searched for in DFT.", "clusters": "A value “on a cluster” is the slab's in HSE06-D3(BJ), plus the named method's less HSE06-D3(BJ)'s on H14Cl2Ge3Si7, which is cut from each structure around the reacting atoms, with H on its 12 cut bonds. A gas is its own cluster. Those runs are our DFT code's, all-electron and scalar-relativistic, with the functionals in x2c-TZVPPall with added diffuse functions, and with no counterpoise correction. Whatever the cluster leaves out, such as most of a molecule's binding by dispersion, stays the hybrid's. As a test of the cut, the change from r²SCAN+rVV10 to HSE06-D3(BJ) in the barrier differs by 0.00 eV between cluster and slab, or 0% of that value.", "zero_point_terms": "They are harmonic, from the vibrations of 11 atoms at and around the reacting bonds, with all the others held. Each is for r²SCAN+rVV10's own states, and needn't suit a method whose value is between others.", "warnings": "The optimiser's points go through the program's interface for dynamics, which can warn of a trajectory's energy whenever the search jumps to an unrelated structure. A real change of electronic state at a given structure shows against its single point, and is then listed as a doubt."}, "known_errors": ["This sort of step missed our check against measurements. Against 3 measured activation energies of hydrides' and HCl's sticking on Si(001) and Ge(001), with zero-point terms added and the lowest of our mechanisms for each, r²SCAN+rVV10 was off by 0.33 eV on average (98% of their mean size), and too low in each. On the same structures the error was 0.26 eV (77%) in HSE06-D3(BJ), 0.21 eV (62%) in rev-vdW-DF2, 0.19 eV (57%) in RPBE. An apparent activation energy of sticking is only a rough measure of the saddle's energy from the gas.", "In 94 random steps of this kind, a second search with two to four times the tries found a path more than 0.1 eV lower, or one with no barrier, in 6, where barriers averaged 1.0 eV. Six slower ones hadn't ended, and neither search can find a mechanism that wasn't among its routes.", "On our structures, mostly of non-metals, VASP's single points repeated 133 of r²SCAN+rVV10's barriers to 0.008 eV on average (1% of their mean size), and 159 reaction energies to 0.012 eV (1%). A finer k-mesh moved such values by under 0.01 eV on average (under 1%), and by 0.17 eV at most.", "Energies are electronic ones, extrapolated to no smearing, with no zero-point, thermal or entropy terms and no spin–orbit coupling. They hold for this slab and coverage, and the slab's size wasn't varied for this case."], "reacting_bonds": {"site_and_mechanism": "SiH₂Cl goes to a surface Ge atom and Cl to the other", "bonds_to_form": ["Si159–Ge11", "Cl160–Ge12"], "bonds_to_break": ["Si159–Cl160"]}, "outcome": "One saddle was found on the path.", "values": [{"quantity": "barrier", "definition": "The energy of the saddle less that of the path's start.", "eV": {"r²SCAN+rVV10": 0.32, "HSE06-D3(BJ)": 0.33, "rev-vdW-DF2": 0.43, "RPBE": 0.5, "ωB97M-V on a cluster": 0.47}, "agreement": "The slab's 3 methods with dispersion span 0.11 eV, or 34% of r²SCAN+rVV10's value.", "zero_point_term_to_add_eV": {"r²SCAN+rVV10": -0.02}}, {"quantity": "saddle's energy from the gas", "definition": "The energy of the saddle less that of the reactants apart. It's negative where the saddle lies below the gas's level.", "eV": {"r²SCAN+rVV10": -0.09, "HSE06-D3(BJ)": -0.2, "rev-vdW-DF2": 0.04, "RPBE": 0.58, "ωB97M-V on a cluster": -0.06}, "agreement": "The slab's 3 methods with dispersion disagree on the sign, and span 0.24 eV. RPBE, without dispersion, has the opposite sign to r²SCAN+rVV10.", "zero_point_term_to_add_eV": {"r²SCAN+rVV10": -0.01}}, {"quantity": "reverse barrier", "definition": "The energy of the saddle less that of the path's end.", "eV": {"r²SCAN+rVV10": 1.55, "HSE06-D3(BJ)": 1.63, "rev-vdW-DF2": 1.42, "RPBE": 1.38, "ωB97M-V on a cluster": 1.68}, "agreement": "The slab's 3 methods with dispersion span 0.21 eV, or 14% of r²SCAN+rVV10's value.", "zero_point_term_to_add_eV": {"r²SCAN+rVV10": -0.02}}, {"quantity": "largest rise", "definition": "Each method's own largest rise from one state to a later one, between the reactants and the products, among the states that it calculated. In r²SCAN+rVV10 it's from the path's start to the saddle.", "eV": {"r²SCAN+rVV10": 0.32, "HSE06-D3(BJ)": 0.33, "rev-vdW-DF2": 0.43, "RPBE": 0.58, "ωB97M-V on a cluster": 0.47}, "agreement": "The slab's 3 methods with dispersion span 0.11 eV, or 34% of r²SCAN+rVV10's value.", "zero_point_term_to_add_eV": {"r²SCAN+rVV10": -0.02}}, {"quantity": "adsorption energy", "definition": "The energy of the path's start less that of the reactants apart. It's negative where the gas binds, before it reacts. Only places near the reacting sites were searched.", "eV": {"r²SCAN+rVV10": -0.41, "HSE06-D3(BJ)": -0.53, "rev-vdW-DF2": -0.39, "RPBE": 0.08, "ωB97M-V on a cluster": -0.53}, "agreement": "The slab's 3 methods with dispersion agree on the sign, and span 0.14 eV, or 34% of r²SCAN+rVV10's value. RPBE, without dispersion, has the opposite sign to r²SCAN+rVV10.", "zero_point_term_to_add_eV": {"r²SCAN+rVV10": 0.01}}, {"quantity": "reaction energy", "definition": "The energy of the path's end less that of the reactants apart. It's negative where the step releases energy. The product is the minimum in which this path ends, and may not be the lowest.", "eV": {"r²SCAN+rVV10": -1.64, "HSE06-D3(BJ)": -1.83, "rev-vdW-DF2": -1.38, "RPBE": -0.8, "ωB97M-V on a cluster": -1.74}, "agreement": "The slab's 3 methods with dispersion agree on the sign, and span 0.45 eV, or 27% of r²SCAN+rVV10's value. RPBE, without dispersion, has the same sign as r²SCAN+rVV10.", "zero_point_term_to_add_eV": {"r²SCAN+rVV10": 0.01}}], "rate_constants": {"about": "log₁₀ of rates in s⁻¹ over one saddle at one site, by harmonic transition-state theory. Each takes its method's energies, and r²SCAN+rVV10's quantum vibrations of the atoms that the zero-point terms cover, with those under 50 cm⁻¹ raised to that. The spread is that of the methods with dispersion. It isn't the whole error, since tunnelling, other paths, anharmonic motion and the other atoms' entropy are left out. None is given where a barrier is too low for the theory, or from a molecule that the method binds by under 3kT. They haven't been checked against measurements, and aren't rates of growth or etching.", "tables": [{"of": "From the gas over the saddle. It's for a free site and an ideal gas at 1 Torr, and holds while adsorbed molecules mostly desorb again. None is given where they would mostly fill the site.", "rates": [{"celsius": 400, "log10_per_second": {"r²SCAN+rVV10": 1.4, "HSE06-D3(BJ)": 2.2, "rev-vdW-DF2": 0.4, "RPBE": -3.6, "ωB97M-V on a cluster": 1.2}, "spread_in_decades": 1.8}, {"celsius": 600, "log10_per_second": {"r²SCAN+rVV10": 1.5, "HSE06-D3(BJ)": 2.1, "rev-vdW-DF2": 0.7, "RPBE": -2.4, "ωB97M-V on a cluster": 1.3}, "spread_in_decades": 1.4}, {"celsius": 800, "log10_per_second": {"r²SCAN+rVV10": 1.5, "HSE06-D3(BJ)": 2.0, "rev-vdW-DF2": 0.9, "RPBE": -1.6, "ωB97M-V on a cluster": 1.4}, "spread_in_decades": 1.1}, {"celsius": 1000, "log10_per_second": {"r²SCAN+rVV10": 1.6, "HSE06-D3(BJ)": 2.0, "rev-vdW-DF2": 1.1, "RPBE": -1.1, "ωB97M-V on a cluster": 1.5}, "spread_in_decades": 0.9}]}, {"of": "From the path's start over the saddle. The molecule can desorb instead, so this doesn't rank gases by how readily they react.", "rates": [{"celsius": 400, "log10_per_second": {"r²SCAN+rVV10": 9.5, "HSE06-D3(BJ)": 9.4, "rev-vdW-DF2": 8.7, "RPBE": null, "ωB97M-V on a cluster": 8.4}, "spread_in_decades": 1.1}, {"celsius": 600, "log10_per_second": {"r²SCAN+rVV10": 10.0, "HSE06-D3(BJ)": 10.0, "rev-vdW-DF2": 9.4, "RPBE": null, "ωB97M-V on a cluster": 9.2}, "spread_in_decades": 0.8}, {"celsius": 800, "log10_per_second": {"r²SCAN+rVV10": 10.4, "HSE06-D3(BJ)": 10.3, "rev-vdW-DF2": 9.8, "RPBE": null, "ωB97M-V on a cluster": 9.7}, "spread_in_decades": 0.7}, {"celsius": 1000, "log10_per_second": {"r²SCAN+rVV10": 10.6, "HSE06-D3(BJ)": 10.5, "rev-vdW-DF2": 10.2, "RPBE": null, "ωB97M-V on a cluster": 10.0}, "spread_in_decades": 0.6}]}, {"of": "Backwards from the path's end over the saddle.", "rates": [{"celsius": 400, "log10_per_second": {"r²SCAN+rVV10": 0.7, "HSE06-D3(BJ)": 0.1, "rev-vdW-DF2": 1.7, "RPBE": 2.0, "ωB97M-V on a cluster": -0.2}, "spread_in_decades": 1.9}, {"celsius": 600, "log10_per_second": {"r²SCAN+rVV10": 3.4, "HSE06-D3(BJ)": 2.9, "rev-vdW-DF2": 4.1, "RPBE": 4.4, "ωB97M-V on a cluster": 2.6}, "spread_in_decades": 1.5}, {"celsius": 800, "log10_per_second": {"r²SCAN+rVV10": 5.0, "HSE06-D3(BJ)": 4.7, "rev-vdW-DF2": 5.7, "RPBE": 5.9, "ωB97M-V on a cluster": 4.4}, "spread_in_decades": 1.3}, {"celsius": 1000, "log10_per_second": {"r²SCAN+rVV10": 6.2, "HSE06-D3(BJ)": 5.9, "rev-vdW-DF2": 6.7, "RPBE": 6.9, "ωB97M-V on a cluster": 5.7}, "spread_in_decades": 1.0}]}]}, "states": {"about": "All of these are r²SCAN+rVV10's, unless a key names another method. An atom's number is its place in the cell, and a bonded neighbour is any atom within about 1.3 times the sum of the covalent radii, which at a saddle can be a mere contact. Energies count from the surface before the step, with any arriving gas far away. An imaginary wavenumber is from DFT's curvature along a direction that the optimiser's model gave, so its size is a lower limit. Stiff vibrations are the harmonic ones above 1300 cm⁻¹, of the atoms around the reacting bonds alone. Bader's charges are left out where their basins were doubtful, and on a slab with covalent bonds between like atoms, where their signs can mislead. Löwdin's are on another scale, and are too positive by the electrons that their orbitals miss, as their mean shows. A slab's gap and edges are those of the whole thin slab at its k-points, surface states and underside included, so they aren't the material's own. Those points omit Γ, so they can overstate even the slab's gap, and serve only to compare states. Where a molecule has no bound empty level, its LUMO is a state of its box. The dipole is the whole cell's, and is positive where its positive end is on top.", "in_order": [{"state": "the surface before the step", "is": "a minimum", "bonded_neighbours_Å": {"Ge11": "Si27 2.45, Ge12 2.47, Ge23 2.50", "Ge12": "Si24 2.38, Si28 2.38, Ge11 2.47"}, "loewdin_charges_e": {"Ge11": -0.12, "Ge12": 0.18, "mean of all atoms": 0.04}, "gap_eV": {"r²SCAN+rVV10": 1.14, "HSE06-D3(BJ)": 1.57}, "band_edges_from_the_vacuum_eV": {"r²SCAN+rVV10": {"highest_filled": -5.19, "lowest_empty": -4.04}, "HSE06-D3(BJ)": {"highest_filled": -5.39, "lowest_empty": -3.82}}, "dipole_e_Å": 0.18}, {"state": "the arriving gas", "is": "a molecule of SiH₂Cl₂", "lengths_Å": {"Si159–Cl160": 2.04}, "stiff_vibrations_per_cm": [2268, 2280], "bonded_neighbours_Å": {"Si159": "H162 1.47, H163 1.47, Cl160 2.04, Cl161 2.04", "Cl160": "Si159 2.04"}, "loewdin_charges_e": {"Si159": 0.97, "Cl160": -0.24, "mean of all atoms": 0.07}, "homo_lumo_gap_eV": {"r²SCAN+rVV10": 7.38, "HSE06-D3(BJ)": 8.03}}, {"state": "the path's start", "is": "a minimum", "energy_eV": -0.41, "lengths_Å": {"Si159–Ge11": 3.71, "Cl160–Ge12": 2.83, "Si159–Cl160": 2.09}, "stiff_vibrations_per_cm": [2281, 2308], "bonded_neighbours_Å": {"Ge11": "Si27 2.45, Ge23 2.50, Ge12 2.51", "Ge12": "Si28 2.38, Si24 2.38, Ge11 2.51", "Si159": "H162 1.47, H163 1.47, Cl161 2.04, Cl160 2.09", "Cl160": "Si159 2.09"}, "loewdin_charges_e": {"Ge11": -0.18, "Ge12": 0.17, "Si159": 0.94, "Cl160": -0.17, "mean of all atoms": 0.04}, "gap_eV": {"r²SCAN+rVV10": 1.47, "HSE06-D3(BJ)": 1.9}, "dipole_e_Å": 0.34}, {"state": "the saddle", "is": "a saddle", "energy_eV": -0.09, "lengths_Å": {"Si159–Ge11": 2.64, "Cl160–Ge12": 2.39, "Si159–Cl160": 2.33}, "angles_deg": {"Cl160–Si159–Ge11": 83, "Si159–Cl160–Ge12": 101}, "imaginary_wavenumber_per_cm": 90, "stiff_vibrations_per_cm": [2191, 2240], "bonded_neighbours_Å": {"Ge11": "Si27 2.40, Si159 2.64, Ge23 2.45, Ge12 2.45", "Ge12": "Si24 2.37, Si28 2.37, Cl160 2.39, Ge11 2.45", "Si159": "H163 1.48, H162 1.48, Cl161 2.13, Cl160 2.33, Ge11 2.64", "Cl160": "Si159 2.33, Ge12 2.39"}, "loewdin_charges_e": {"Ge11": -0.13, "Ge12": 0.2, "Si159": 0.77, "Cl160": -0.12, "mean of all atoms": 0.04}, "gap_eV": {"r²SCAN+rVV10": 1.92, "HSE06-D3(BJ)": 2.37}, "dipole_e_Å": -0.27}, {"state": "the path's end", "is": "a minimum", "energy_eV": -1.64, "lengths_Å": {"Si159–Ge11": 2.37, "Cl160–Ge12": 2.19, "Si159–Cl160": 4.14}, "stiff_vibrations_per_cm": [2204, 2229], "bonded_neighbours_Å": {"Ge11": "Si159 2.37, Si27 2.38, Ge23 2.43, Ge12 2.49", "Ge12": "Cl160 2.19, Si24 2.39, Si28 2.39, Ge11 2.49", "Si159": "H163 1.48, H162 1.48, Cl161 2.06, Ge11 2.37", "Cl160": "Ge12 2.19"}, "loewdin_charges_e": {"Ge11": -0.09, "Ge12": 0.28, "Si159": 0.67, "Cl160": -0.27, "mean of all atoms": 0.04}, "gap_eV": {"r²SCAN+rVV10": 1.97, "HSE06-D3(BJ)": 2.42}, "dipole_e_Å": -0.06}]}, "structures": {"about": "Positions in Å of the reacting groups and the atoms that hold them, with the vacuum along +z. The slab is periodic in its plane, so two bonded atoms may be printed a cell apart. The minima and saddles are r²SCAN+rVV10's.", "the path's start": "Ge11 8.15 7.76 15.61; Ge12 10.55 7.70 14.87; Ge23 7.80 5.87 14.01; Si24 11.43 5.70 13.91; Si27 7.84 9.55 13.97; Si28 11.44 9.67 13.88; Si159 10.37 7.74 18.57; Cl160 12.01 7.77 17.30; Cl161 11.10 7.71 20.48; H162 9.62 8.99 18.35; H163 9.63 6.50 18.31", "the saddle": "Ge11 8.30 7.75 15.38; Ge12 10.71 7.70 14.92; Ge23 7.77 5.81 13.99; Si24 11.45 5.68 13.91; Si27 7.82 9.61 13.95; Si28 11.47 9.70 13.89; Si159 8.75 7.71 17.98; Cl160 10.97 7.74 17.30; Cl161 9.54 7.70 19.96; H162 8.00 8.98 18.10; H163 8.08 6.40 18.04", "the path's end": "Ge11 8.39 7.74 15.25; Ge12 10.87 7.69 15.11; Ge23 7.79 5.77 13.96; Si24 11.43 5.71 13.91; Si27 7.83 9.65 13.93; Si28 11.45 9.67 13.90; Si159 7.65 7.76 17.50; Cl160 11.78 7.67 17.11; Cl161 8.54 9.33 18.49; H162 6.18 7.94 17.56; H163 8.03 6.51 18.19"}, "run_times": ["relaxations with the learned potential PET-MAD and D3(BJ) (158 atoms): 34 s on 8 vCPUs (AMD EPYC).", "r²SCAN+rVV10 relaxation in our DFT code, with the learned potential PET-MAD choosing the steps, 6 runs (158 to 163 atoms): 58 to 312 s each on 16 vCPUs (AMD EPYC, Intel Xeon).", "r²SCAN+rVV10 single point in our DFT code, with a search for lower electronic states, 9 runs (158 to 163 atoms): 118 to 300 s each on 16 vCPUs (AMD EPYC, Intel Xeon).", "search for the step's paths with the learned potential PET-MAD and D3(BJ) (163 atoms): 3,772 s on 16 vCPUs (AMD EPYC).", "r²SCAN+rVV10 relaxation of a molecule in our DFT code, with the learned potential PET-MAD choosing the steps (5 atoms): 17 s on 8 vCPUs (AMD EPYC).", "r²SCAN+rVV10 single point of a molecule in our DFT code, with a search for lower electronic states (5 atoms): 21 s on 8 vCPUs (AMD EPYC).", "r²SCAN+rVV10 search for saddles and their ends in our DFT code, with the learned potential PET-MAD choosing the steps (163 atoms): 1,546 s on 16 vCPUs (AMD EPYC).", "rev-vdW-DF2 single point of a molecule in our DFT code, with a search for lower electronic states (5 atoms): 11 s on 8 vCPUs (AMD EPYC).", "RPBE single point of a molecule in our DFT code, with a search for lower electronic states (5 atoms): 7 s on 8 vCPUs (AMD EPYC).", "HSE06-D3(BJ) single point of a molecule in our DFT code, with a search for lower electronic states (5 atoms): 16 s on 8 vCPUs (AMD EPYC).", "rev-vdW-DF2 single point in our DFT code, with a search for lower electronic states (158 atoms): 119 s on 16 vCPUs (AMD EPYC).", "RPBE single point in our DFT code, with a search for lower electronic states (158 atoms): 86 s on 16 vCPUs (AMD EPYC).", "HSE06-D3(BJ) single point in our DFT code, with a search for lower electronic states (158 atoms): 24 s on one H200.", "rev-vdW-DF2 single points on 3 structures in our DFT code, with a search for lower electronic states (163 atoms): 368 s on 16 vCPUs (AMD EPYC).", "RPBE single points on 3 structures in our DFT code, with a search for lower electronic states (163 atoms): 339 s on 16 vCPUs (AMD EPYC).", "HSE06-D3(BJ) single points on 3 structures in our DFT code, with a search for lower electronic states (163 atoms): 81 s on one H200.", "r²SCAN+rVV10 force constants by finite differences in our DFT code, 4 runs (158 to 163 atoms): 1,069 to 2,332 s each on 16 vCPUs (AMD EPYC, Intel Xeon).", "r²SCAN+rVV10 force constants by finite differences in our DFT code (5 atoms): 58 s on 8 vCPUs (AMD EPYC).", "single points of a molecule or a capped cluster in HSE06-D3(BJ), ωB97M-V, r²SCAN+rVV10, in a triple-zeta basis, in our DFT code, 5 runs (5 to 26 atoms): 3 to 51 s each on 8 vCPUs (AMD EPYC)."]}